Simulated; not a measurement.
{"molecule": "ScBr2(NH2)", "what": "How amidodibromoscandium ionises, takes up an electron and breaks into ions, in the gas", "formula": "H2Br2NSc", "ligands": {"NH2": "amido"}, "about": "Each species is calculated as one molecule in vacuum, in its lowest form found. Molecules are chosen to fill series, and some have never been made.", "series": ["The ions of MBr2(NH2), in the gas", "The ions of Sc(NH2)X2, in the gas", "The ions of ScBr₃₋ₙ(NH2)ₙ, in the gas", "Ions by the loss of Br from MBr2(NH2), in the gas", "Ions by the loss of X from Sc(NH2)X2, in the gas", "Ions by the loss of NH2 from MBr2(NH2), in the gas", "Ions by the loss of NH2 from Sc(NH2)X2, in the gas"], "method": {"program": "PySCF 2.15.1, with density fitting. Our own code converges most of its orbitals, by direct minimisation, moves the atoms, and does some of its sums in a faster order.", "structures": "Relaxed in ωB97X-D3(BJ) and def2-TZVP (def2-SVP on C and H past 12 atoms), with core potentials beyond Kr, and with diffuse s and p functions for an anion. Differences of its forces gave the harmonic vibrations. Hirshfeld's charges and spins rest on spherical, spin-restricted Hartree–Fock atoms in their ground configurations, with fractional fillings.", "search": "A neutral's shapes, conformers and spins were searched with the learned potential OrbMol-v2, and then with DFT. Each ion was relaxed in its likely spins, first in def2-SVP, from the neutral's structure, from forms that the potential proposed and, with up to 8 atoms, from stretched and bent ones. It's the lowest form that any start reached, even if its bonds changed. Other isomers weren't searched for, and may lie lower.", "energies": "Differences of single points on those structures, with all electrons and scalar relativity (X2C), in x2c-TZVPPall with diffuse s, p and d functions (on H, x2c-TZVPall with a diffuse s). Each electronic state is the lowest found in ωB97X-D3(BJ), and the other methods start from it. Open shells are unrestricted, and so is a singlet where that was found to lower it. The main method is ωB97M-V, whose VV10 term is added after convergence, and B2GP-PLYP is a double hybrid. Each species has the spin that is lowest in ωB97M-V, unless all three other functionals put another lower. PBE0, and r²SCAN more so, tend to spread a hole or an extra electron too widely, which makes such ions too stable. An anion counts only if it holds its electron, in ωB97M-V and at its own structure, since the energy of one that doesn't depends on the basis.", "CCSD(T)": "On BHandHLYP's determinant of the same state, in x2c-QZVPPall with diffuse s to f functions (on H, x2c-TZVPPall with diffuse s and p). The empty orbitals are cut to the natural ones with fillings over about 10⁻⁴, and MP2 adds the rest. The valence is correlated, with the outer core of groups 1 to 12 and the filled d shell of groups 13 and 14. It isn't extrapolated to a complete basis.", "shared_terms": "Every method's value includes the same spin–orbit shift, from two-component X2C with Boettger's screening, in a split-valence basis, with 30% exact and 70% non-collinear Slater exchange, whose spin part is scaled where a transition metal's spin would otherwise change. In tests that scaling itself lowered a state by up to 0.14 eV (2% of an ionisation energy), and which states had it isn't recorded. The shift can also miss much of a degenerate level's lowering, which matters most in small radicals of heavy metals. Adiabatic values and thresholds are for 0 K, with the same unscaled zero-point energies. Vertical ones have none. An affinity is positive where the anion lies below the neutral.", "neutrals_whose_search_was_refined_in_PBE0-D3(BJ)_in_dft": ["ScBr2(NH2)", "ScBr2", "NH2"]}, "checks_against_measurements": ["On 24 measured vertical ionisation energies of transition metals' compounds (d⁰ and d¹⁰ halides and oxides, metallocenes and two carbonyls), ωB97M-V is off by a mean of 0.22 eV (2.3%), which passes the limit of 5% that was set beforehand, as do its trends. It had no case like this one, so this counts as unchecked.", "On 23 measured adiabatic ionisation energies of transition metals' compounds (small oxides, carbonyls, Cp compounds and three monofluorides), ωB97M-V is off by a mean of 0.22 eV (2.9%), which passes the limit of 5% that was set beforehand, as do its trends. It had no case like this one, so this counts as unchecked.", "On 36 measured adiabatic electron affinities of transition metals' compounds (mostly oxides and carbonyls, with only two halides), ωB97M-V is off by a mean of 0.20 eV (9.8%), which passes the limit of 12% that was set beforehand, as do its trends. It had no case like this one, so this counts as unchecked.", "On 14 measured vertical detachment energies (two thirds of them of metal halides' closed-shell anions), ωB97M-V is off by a mean of 0.13 eV (2.7%), but that is too few to judge. It gave no value for 1 more. Its mean signed error is -2.0%, and its largest is 0.22 eV. Its differences between related molecules are 17% off, and 5 of the 5 that are clearly not zero have the right sign. The other methods' mean errors are PBE0-D3(BJ) 11.1% on 14, r²SCAN-D4 15.0% on 14, B2GP-PLYP-D3(BJ) 5.4% on 14, CCSD(T) 1.2% on 14.", "On 16 measured thresholds of dissociative ionisation (of halomethanes, three hydrides and three carbonyls), ωB97M-V is off by a mean of 0.25 eV (2.1%), which passes the limit of 3% that was set beforehand, as do its trends. It had no case like this one, so this counts as unchecked.", "Vertical affinities and the other thresholds have no check of their own."], "check_of_the_search": "120 of these molecules, of up to 25 atoms, were drawn at random and calculated again from other starts, with twice the search. Of 63 main-group ones, 59 kept their ionisation energies and adiabatic affinity within 0.05 eV (about 0.5% of an ionisation energy), and in 1 a value changed by over 0.2 eV or only one search found the ion. Of 57 with a transition metal, 54 kept their ionisation energies and adiabatic affinity within 0.05 eV (about 0.5% of an ionisation energy), and in none a value changed by over 0.2 eV or only one search found the ion.", "check_in_a_second_code": "Psi4 1.11 repeated ωB97M-V's single points for 56 small molecules drawn at random, from its own first guess and with no search for the electronic state. Of 99 adiabatic ionisation energies and affinities, 88 agree within 0.02 eV (about 0.2% of an ionisation energy, or 1% of an affinity), and 9 differ by over 0.1 eV. In 8 of those Psi4's total energies are the higher, as they would be if it stopped in a higher state. The median difference is 0.3 meV. ", "doubts": ["Some of these results are doubtful; see the notes after them."], "ionisation": {"vertical_ionisation_energy": {"eV": {"ωB97M-V": 10.24, "PBE0-D3(BJ)": 9.96, "r²SCAN-D4": 9.72, "B2GP-PLYP-D3(BJ)": 10.16, "CCSD(T)": 10.24}, "agreement": "They agree on its sign, and span 0.52 eV (5% of ωB97M-V's).", "of_which_eV": {"spin–orbit": -0.03}}, "adiabatic_ionisation_energy": {"eV": {"ωB97M-V": 9.43, "PBE0-D3(BJ)": 9.22, "r²SCAN-D4": 9.09, "B2GP-PLYP-D3(BJ)": 9.38, "CCSD(T)": 9.46}, "agreement": "They agree on its sign, and span 0.37 eV (4% of ωB97M-V's).", "of_which_eV": {"zero-point": -0.02, "spin–orbit": -0.01}}, "the_ion's_relaxation_from_the_neutral's_structure_in_ωB97M-V_eV": -0.81, "the_orbital_that_is_emptied_in_ωB97M-V": {"percent_on": {"N 2p": 86, "Sc 3d": 11}, "rms_radius_Å": 1.2, "without_that_electron_it_is_a": "doublet"}}, "attachment": {"vertical_electron_affinity": {"eV": {"ωB97M-V": 1.02, "PBE0-D3(BJ)": 1.05, "r²SCAN-D4": 1.05, "B2GP-PLYP-D3(BJ)": 0.95, "CCSD(T)": 0.98}, "agreement": "They agree on its sign, and span 0.10 eV (10% of ωB97M-V's).", "of_which_eV": {"spin–orbit": 0.0}}, "adiabatic_electron_affinity": {"eV": {"ωB97M-V": 1.3, "PBE0-D3(BJ)": 1.26, "r²SCAN-D4": 1.26, "B2GP-PLYP-D3(BJ)": 1.17, "CCSD(T)": 1.2}, "agreement": "They agree on its sign, and span 0.13 eV (10% of ωB97M-V's).", "of_which_eV": {"zero-point": 0.05, "spin–orbit": 0.0}}, "anion's_vertical_detachment_energy": {"eV": {"ωB97M-V": 1.51, "PBE0-D3(BJ)": 1.48, "r²SCAN-D4": 1.45, "B2GP-PLYP-D3(BJ)": 1.37, "CCSD(T)": 1.39}, "agreement": "They agree on its sign, and span 0.14 eV (9% of ωB97M-V's).", "of_which_eV": {"spin–orbit": 0.0}}, "the_ion's_relaxation_from_the_neutral's_structure_in_ωB97M-V_eV": -0.24, "the_extra_electron's_orbital_in_the_relaxed_anion_in_ωB97M-V": {"percent_on": {"Sc 3d": 57, "Sc 4s": 26, "beyond the free atoms' filled and partly filled shells": 16}, "rms_radius_Å": 1.7, "without_that_electron_it_is_a": "singlet"}}, "breaking": {"a_threshold_is": "The least energy that an electron has to bring, for two parts at rest in their lowest forms. An ion can appear later than that, since no barrier or rate of breaking is calculated, and attachment happens only at the molecule's resonances, which aren't calculated either. A negative threshold means that the step gives out energy. To break a bond into neutrals or an ion pair, an electron usually has to excite the molecule first, which can take several eV more than the energy given. Only the breaks that are listed were calculated, and another, such as one within a ligand or the loss of H2 or HX, may need less.", "breaks": [{"parts": [{"species": "ScBr(NH2)", "name": "amidobromoscandium", "spins": {"ScBr(NH2)": "doublet", "ScBr(NH2)⁺": "singlet", "ScBr(NH2)⁻": "singlet"}, "in_ωB97M-V_eV": {"adiabatic ionisation energy": 6.39, "adiabatic electron affinity": 1.06}}, {"species": "Br", "name": "bromine atom", "spins": {"Br": "doublet", "Br⁺": "triplet", "Br⁻": "singlet"}, "in_ωB97M-V_eV": {"adiabatic ionisation energy": 11.71, "adiabatic electron affinity": 3.23}}], "thresholds": [{"bond dissociation energy at 0 K": "ScBr2(NH2) → ScBr(NH2) + Br", "eV": {"ωB97M-V": 4.59, "PBE0-D3(BJ)": 4.67, "r²SCAN-D4": 4.79, "B2GP-PLYP-D3(BJ)": 4.75, "CCSD(T)": 4.76}, "agreement": "They agree on its sign, and span 0.20 eV (4% of ωB97M-V's).", "of_which_eV": {"zero-point": -0.06, "spin–orbit": -0.15}}, {"dissociative ionisation": "e⁻ + ScBr2(NH2) → ScBr(NH2)⁺ + Br + 2 e⁻", "eV": {"ωB97M-V": 10.98, "PBE0-D3(BJ)": 11.01, "r²SCAN-D4": 11.02, "B2GP-PLYP-D3(BJ)": 11.14, "CCSD(T)": 11.17}, "agreement": "They agree on its sign, and span 0.19 eV (2% of ωB97M-V's).", "of_which_eV": {"zero-point": -0.02, "spin–orbit": -0.15}, "dissociation_energy_of_ScBr2(NH2)⁺_into_these_in_ωB97M-V_eV": 1.54}, {"dissociative ionisation": "e⁻ + ScBr2(NH2) → ScBr(NH2) + Br⁺ + 2 e⁻", "eV": {"ωB97M-V": 16.3, "PBE0-D3(BJ)": 16.42, "r²SCAN-D4": 16.61, "B2GP-PLYP-D3(BJ)": 16.42, "CCSD(T)": 16.43}, "agreement": "They agree on its sign, and span 0.31 eV (2% of ωB97M-V's).", "of_which_eV": {"zero-point": -0.06, "spin–orbit": -0.2}, "dissociation_energy_of_ScBr2(NH2)⁺_into_these_in_ωB97M-V_eV": 6.87}, {"dissociative attachment": "e⁻ + ScBr2(NH2) → ScBr(NH2)⁻ + Br", "eV": {"ωB97M-V": 3.53, "PBE0-D3(BJ)": 3.74, "r²SCAN-D4": 3.99, "B2GP-PLYP-D3(BJ)": 3.69, "CCSD(T)": 3.55}, "agreement": "They agree on its sign, and span 0.46 eV (13% of ωB97M-V's).", "of_which_eV": {"zero-point": -0.09, "spin–orbit": -0.15}, "dissociation_energy_of_ScBr2(NH2)⁻_into_these_in_ωB97M-V_eV": 4.83}, {"dissociative attachment": "e⁻ + ScBr2(NH2) → ScBr(NH2) + Br⁻", "eV": {"ωB97M-V": 1.36, "PBE0-D3(BJ)": 1.41, "r²SCAN-D4": 1.47, "B2GP-PLYP-D3(BJ)": 1.52, "CCSD(T)": 1.5}, "agreement": "They agree on its sign, and span 0.16 eV (12% of ωB97M-V's).", "of_which_eV": {"zero-point": -0.06, "spin–orbit": 0.0}, "dissociation_energy_of_ScBr2(NH2)⁻_into_these_in_ωB97M-V_eV": 2.66}, {"ion pair": "e⁻ + ScBr2(NH2) → ScBr(NH2)⁺ + Br⁻ + e⁻", "eV": {"ωB97M-V": 7.75, "PBE0-D3(BJ)": 7.74, "r²SCAN-D4": 7.7, "B2GP-PLYP-D3(BJ)": 7.9, "CCSD(T)": 7.91}, "agreement": "They agree on its sign, and span 0.21 eV (3% of ωB97M-V's).", "of_which_eV": {"zero-point": -0.02, "spin–orbit": 0.0}}]}, {"parts": [{"species": "ScBr2", "name": "scandium dibromide", "spins": {"ScBr2": "doublet"}, "notes": ["Its ions weren't calculated here."]}, {"species": "NH2", "name": "amino radical", "spins": {"NH2": "doublet", "NH2⁺": "triplet", "NH2⁻": "singlet"}, "in_ωB97M-V_eV": {"adiabatic ionisation energy": 11.11, "adiabatic electron affinity": 0.67}}], "thresholds": [{"bond dissociation energy at 0 K": "ScBr2(NH2) → ScBr2 + NH2", "eV": {"ωB97M-V": 4.26, "PBE0-D3(BJ)": 4.3, "r²SCAN-D4": 4.29, "B2GP-PLYP-D3(BJ)": 4.47, "CCSD(T)": 4.63}, "agreement": "They agree on its sign, and span 0.37 eV (9% of ωB97M-V's).", "of_which_eV": {"zero-point": -0.16, "spin–orbit": 0.0}}, {"dissociative ionisation": "e⁻ + ScBr2(NH2) → ScBr2 + NH2⁺ + 2 e⁻", "eV": {"ωB97M-V": 15.37, "PBE0-D3(BJ)": 15.39, "r²SCAN-D4": 15.37, "B2GP-PLYP-D3(BJ)": 15.55, "CCSD(T)": 15.76}, "agreement": "They agree on its sign, and span 0.39 eV (3% of ωB97M-V's).", "of_which_eV": {"zero-point": -0.23, "spin–orbit": 0.0}, "dissociation_energy_of_ScBr2(NH2)⁺_into_these_in_ωB97M-V_eV": 5.94}, {"dissociative attachment": "e⁻ + ScBr2(NH2) → ScBr2 + NH2⁻", "eV": {"ωB97M-V": 3.59, "PBE0-D3(BJ)": 3.76, "r²SCAN-D4": 3.75, "B2GP-PLYP-D3(BJ)": 3.82, "CCSD(T)": 3.91}, "agreement": "They agree on its sign, and span 0.32 eV (9% of ωB97M-V's).", "of_which_eV": {"zero-point": -0.17, "spin–orbit": 0.0}, "dissociation_energy_of_ScBr2(NH2)⁻_into_these_in_ωB97M-V_eV": 4.89}]}], "notes": ["Some or all of the channels that give an ion of ScBr2 are missing here, and they may need much less than those given."]}, "structures": [{"species": "ScBr2(NH2)", "spin": "singlet", "in_ωB97X-D3(BJ)": {"parts": [{"part": "Sc", "count": 1, "Hirshfeld_charge_e": 0.66}, {"part": "Br", "count": 2, "distances_Å": {"Sc–Br": 2.447}, "Hirshfeld_charge_e": -0.24}, {"part": "NH2", "count": 1, "distances_Å": {"Sc–N": 1.936}, "Hirshfeld_charge_e": -0.17}], "angles_degrees": {"Br–Sc–Br": [128], "Br–Sc–N": [116]}, "zero_point_energy_eV": 0.724, "harmonic_wavenumbers_cm⁻¹": "62 75 107 260 338 365 478 557 699 1541 3551 3640", "atoms_Å": "Sc 0.000 0.000 0.000; Br 0.450 -2.332 -0.590; Br 1.451 1.944 -0.320; N -1.717 0.351 0.823; H -2.063 1.262 1.099; H -2.419 -0.345 1.048"}}, {"species": "ScBr2(NH2)⁺", "spin": "doublet", "⟨S²⟩_in_ωB97M-V": 0.76, "starts_relaxed": {"by the learned potential": 22, "by DFT": 8}, "in_ωB97X-D3(BJ)": {"parts": [{"part": "Sc", "count": 1, "Hirshfeld_charge_e": 0.83, "Hirshfeld_spin": 0.0}, {"part": "Br", "count": 1, "distances_Å": {"Sc–Br": 2.351}, "Hirshfeld_charge_e": -0.08, "Hirshfeld_spin": 0.01}, {"part": "Br", "count": 1, "distances_Å": {"Sc–Br": 2.369}, "Hirshfeld_charge_e": -0.05, "Hirshfeld_spin": 0.13}, {"part": "NH2", "count": 1, "distances_Å": {"Sc–N": 2.171}, "Hirshfeld_charge_e": 0.3, "Hirshfeld_spin": 0.86}], "angles_degrees": {"Br–Sc–Br": [120], "Br–Sc–N": [86, 107]}, "zero_point_energy_eV": 0.702, "harmonic_wavenumbers_cm⁻¹": "33 59 75 218 331 389 453 535 690 1552 3453 3539", "atoms_Å": "Sc 0.000 0.000 0.000; Br 1.017 -2.071 0.454; Br 1.016 2.007 0.744; N -1.486 0.339 1.545; H -1.332 -0.009 2.496; H -2.270 0.996 1.571"}}, {"species": "ScBr2(NH2)⁻", "spin": "doublet", "⟨S²⟩_in_ωB97M-V": 0.75, "starts_relaxed": {"by the learned potential": 22, "by DFT": 7}, "in_ωB97X-D3(BJ)": {"parts": [{"part": "Sc", "count": 1, "Hirshfeld_charge_e": 0.16, "Hirshfeld_spin": 0.94}, {"part": "Br", "count": 2, "distances_Å": {"Sc–Br": 2.571}, "Hirshfeld_charge_e": -0.41, "Hirshfeld_spin": 0.02}, {"part": "NH2", "count": 1, "distances_Å": {"Sc–N": 2.044}, "Hirshfeld_charge_e": -0.34, "Hirshfeld_spin": 0.02}], "angles_degrees": {"Br–Sc–Br": [127], "Br–Sc–N": [116]}, "zero_point_energy_eV": 0.676, "harmonic_wavenumbers_cm⁻¹": "55 64 82 177 198 293 340 411 565 1542 3549 3635", "atoms_Å": "Sc 0.000 0.000 0.000; Br 0.351 -2.500 -0.486; Br 1.647 1.919 -0.469; N -1.781 0.520 0.858; H -2.074 1.456 1.108; H -2.531 -0.111 1.110"}}], "notes_on_the_results": {"doubts": ["ωB97M-V is 0.39 eV from CCSD(T) for e⁻ + ScBr2(NH2) → ScBr2 + NH2⁺ + 2 e⁻ (and over 0.35 eV for 1 more threshold), so the main value is unsure.", "In the reference determinant of CCSD(T), ScBr(NH2)⁻ is a mixture of spins (⟨S²⟩ is 0.34, against 0.00 for a pure singlet), which makes CCSD(T) less sure."]}, "run_times": ["ωB97X-D3(BJ) relaxations of a neutral species, with its vibrations, and its single points in four functionals and with spin–orbit coupling, and its ions at that structure, its Hartree–Fock orbitals and its dipole in small fields, in PySCF, 4 runs (1 to 6 atoms): 18 to 882 s each on 4 vCPUs (AMD EPYC).", "CCSD(T) in a quadruple-zeta basis, in PySCF, 10 runs (3 to 6 atoms): 62 to 1,024 s each on 8 vCPUs (AMD EPYC, Intel Xeon).", "search over the ions' shapes, conformers and spins, with the learned potential OrbMol-v2, 3 runs (3 to 6 atoms): 16 to 27 s each on 4 vCPUs (AMD EPYC).", "ωB97X-D3(BJ) relaxations of a cation, with its vibrations, and its single points in four functionals and with spin–orbit coupling, in PySCF, 4 runs (1 to 6 atoms): 17 to 1,952 s each on 4 vCPUs (AMD EPYC).", "ωB97X-D3(BJ) relaxations of an anion, with its vibrations, and its single points in four functionals and with spin–orbit coupling, in PySCF, 4 runs (1 to 6 atoms): 22 to 1,197 s each on 4 vCPUs (AMD EPYC).", "search over shapes, conformers and spins, with the learned potential OrbMol-v2 (5 atoms): 17 s on 4 vCPUs (AMD EPYC).", "CCSD(T) in a quadruple-zeta basis, in PySCF, 6 runs (1 to 3 atoms): 9 to 16 s each on 4 vCPUs (AMD EPYC).", "ωB97X-D3(BJ) relaxations of a neutral species, with its vibrations, and its single points in four functionals and with spin–orbit coupling, in PySCF (3 atoms): 268 s on 4 vCPUs (AMD EPYC)."]}